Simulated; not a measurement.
{"formula": "Sr2PtGa7", "space_group": "P-4m2", "property": "orbital make-up of the electronic states", "method": {"name": "r²SCAN, with Löwdin's projections of the states", "program": "our DFT code", "known_error": "In our tests on 61 crystals, our DFT code and VASP agreed within 0.05 eV on a centre and 1 point on a share nine times in ten, but another choice of orbitals often changes a share by 10 to 60% of itself, and typically moves a centre by 0.1 eV, or by 0.3 for an early metal's d and 0.7 for a metal's p."}, "notes": ["Our DFT code projects the states on free atoms' orbitals, made orthogonal by Löwdin's method, and our own script averages over energy, so counts and shares are approximate.", "A shell's centre is the mean energy of the middle 80% of its filled states, over all its element's atoms, and its marks are the means around their 10% and 90% points. Its count includes its share of the bonds, so a formally empty shell has one too.", "Energies are from the Fermi level, and states are counted down to −12 eV, or −17 for Ga 4s and Ga 4p. A shell may have gaps between its marks, so its centre is a mean and needn't be a level. Weight in a distant band can pull a mark far out, and the centre too.", "Densities of states are of both spins, and are converged to about 5%, except beside narrow peaks and in dips. Those at the Fermi level are averaged over about 0.1 eV, so beside a steep edge they take in its tail.", "The rest of the states lies in shells that aren't named, such as most elements' outer s, or in no orbital, as between the atoms. Most metals' empty p shells aren't projected on, so their neighbours' counts and shares take in part of that weight.", "The empty d shell of Sr is projected on for the shares, and not for the counts.", "The d shell of Sr is wide enough to take in part of the neighbours' states, so its weight at the Fermi level can be too high.", "These states are calculated without spin–orbit coupling, which would split Pt 5d."], "structure": {"cell": {"a": 4.352, "c": 10.796}, "sites": [["Sr", "2g", 0, 0.5, 0.2457], ["Pt", "1a", 0, 0, 0], ["Ga", "1b", 0.5, 0.5, 0], ["Ga", "1c", 0.5, 0.5, 0.5], ["Ga", "1d", 0, 0, 0.5], ["Ga", "2g", 0, 0.5, 0.6358], ["Ga", "2g", 0, 0.5, 0.8734]], "relaxed_in": "r²SCAN", "starting_structure": "a calculated one from the Alexandria database"}, "values": {"filled_shells": {"Pt 5d": {"electrons_per_atom": 9.1, "centre_eV": -3.19, "lower_mark_eV": -4.7, "upper_mark_eV": -1.5}, "Ga 4s": {"electrons_per_atom": 1.1, "centre_eV": -6.64, "lower_mark_eV": -9.8, "upper_mark_eV": -2.0}, "Ga 4p": {"electrons_per_atom": 2.3, "centre_eV": -3.32, "lower_mark_eV": -8.0, "upper_mark_eV": -0.6}}, "states_at_the_fermi_level_per_eV_per_atom": 0.33, "mean_states_per_eV_per_atom_in_ranges_from_the_fermi_level": {"−1.5 to 0 eV": 0.39, "−0.3 to 0 eV": 0.36, "0 to 0.3 eV": 0.26, "0 to 1.5 eV": 0.24}, "shares_at_the_fermi_level_percent": {"Ga 4p": 55, "Sr 4d": 18, "Ga 4s": 12, "Pt 5d": 9, "the rest": 6}, "states_at_the_fermi_level_per_eV_per_atom_of_its_element": {"Sr 4d": 0.3, "Pt 5d": 0.3, "Ga 4s": 0.057, "Ga 4p": 0.26}}, "ground_state": {"method": "r²SCAN", "program": "our DFT code", "energy_above_hull_meV_per_atom": 47, "magnetic_order": "none"}, "notes_on_the_results": {"notes": ["Within 1.5 eV of the Fermi level the density of states, per eV and atom and averaged over about 0.1 eV, is highest (0.53) at −0.55 eV. Within 1.5 eV of the Fermi level it is lowest (0.11) at +1.20 eV."]}, "run_times": {"this_property": ["Our DFT code, r²SCAN single point with density of states, 2 runs (10 atoms, 256 k-points, 1,350-point k-mesh for the density of states): 29 to 30 s each on 16 vCPUs (AMD EPYC).", "Of these, the runs added for the analysis of the shells (methods run: r²SCAN) used 8.0 vCPU-minutes.", "Of these, the runs added for the analysis of the Fermi level (methods run: r²SCAN) used 7.7 vCPU-minutes.", "A calculation may also rest on runs that weren't added for it."]}}